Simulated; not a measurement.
{"material": "amorphous SiO₂/largely crystalline HfO₂ with an oxide layer of 75% Ba and 25% Mg", "family": "dipole layers between amorphous silica and largely crystalline hafnia", "design": {"dopant": "Ba", "codopant": "Mg", "share": 25}, "added_cations_1e14_per_cm2": {"Ba": 5.44, "Mg": 1.81}, "method": "Learned potentials made this structure. NEP89 quenched the two films, and PET-MAD relaxed them, and then, with every mass set to 25 u, melted the middle of the stack at 5000 K, held it at 3200 K for 4.5 ps, cooled it to 1400 K in 9 ps and then to 100 K, and relaxed it. r²SCAN at 500 eV (PAW, Γ point, dipole correction) then relaxed it for up to 12 steps, towards 0.12 eV/Å. Atoms tagged 0 stayed where the potentials put them, and those tagged 2 moved as one body. The undoped stacks' and crystalline oxides' values were calculated beforehand in the DFT code, with the same PAW files. A threshold shift is the vacuum step of a blank, which is the same stack with a layer of HfO₂, less this stack's.", "check_against_measurements": "This method missed its check: for six elements, differences between mean shifts were 0.32 V off, where 0.25 was allowed and predicting no change gives 0.44. That supports a large change's direction, and not its size. The other quantities are unchecked. No measured shift was compared for Ba.", "limits": "There is no silicon channel, gate metal or fixed charge, and the layer was put at the interface by hand. The potentials have no explicit long-range electrostatics. PET-MAD's energies favour large dipoles more than r²SCAN's do, so it probably exaggerates differences between layers. The slab's free faces can set its gap. The melt's height is fixed by an assumed volume for each oxide, which the added thickness mostly repeats.", "note": "This is one small glass. Its step scatters from glass to glass by 0.6 to 1.2 V, depending on the layer, so only the mean of many is a prediction. A state's shares are as the DFT code divides it among the atoms, and another division would give other shares.", "zero_of_the_shifts": "The blank only adds HfO₂ to HfO₂, which should shift nothing, yet its vacuum step lies 0.26 ± 0.05 V from that of the stack with no layer, for an unknown cause. So the zero of these shifts is unsure by about that much, and those from the blank were mostly more negative than the measured ones.", "threshold_shift_of_all_cells_V": {"mean": -1.314, "standard_error": 0.082, "cells": 126, "mean_from_the_stack_with_no_layer": -1.048}, "r2SCAN": {"vacuum_step_hafnia_less_silica_eV": -0.814, "slab_gap_eV": 3.915, "highest_filled_state_shares": {"O": 0.95, "Si": 0.0, "Hf": 0.02, "Mg": 0.0, "Ba": 0.03}, "lowest_empty_state_shares": {"O": 0.4, "Si": 0.0, "Hf": 0.6, "Mg": 0.0, "Ba": 0.0}, "threshold_shift_V": -0.875, "largest_force_left_eV_per_angstrom": 0.111, "dopants": {"Ba": {"effective_coordination_number": 5.03, "oxygen_bond_angstrom": 2.683, "share_of_its_oxygens_on_Si": 0.35, "share_of_its_oxygens_on_Hf": 0.7}, "Mg": {"effective_coordination_number": 4.39, "oxygen_bond_angstrom": 2.003, "share_of_its_oxygens_on_Si": 0.44, "share_of_its_oxygens_on_Hf": 0.56}}, "Si_O_Si_bridges": 41, "oxygens_on_one_Si": 13, "O_O_bonds": 0}, "structure_from_the_learned_potentials": {"cell_angstrom": [10.5, 10.5, 29.0], "elements": "O O O O O O O O O Si O O Si Si O Si Si Si O O O O O O O Si O O O O O Si O O O O O O O O O O Si Si Si O Si O O O Si O O O Si Si O O Si Si Si O Si O Si Si O O Si O Si Si O Hf O O O O O O O Hf Hf O O O Hf Hf O Hf O O O Hf Hf O Hf O O O Hf O O O O O O Hf O O O O Hf O O Hf O Hf Hf O O O O Hf O Hf O O O O O Hf O Hf Hf O Hf Hf O Hf O Hf O O O O Mg Ba Ba O Ba Ba Ba O O O O Mg O Ba", "tags": "1001000100101011101011011101100011011110001100100000001011101111101100002221211212211121211222111111121212112122211111221221121112222212212221221111111111111111", "positions_angstrom": [[2.696, 2.373, 10.298], [7.977, 2.748, 6.734], [0.426, 9.484, 7.316], [1.113, 0.447, 10.078], [2.584, 2.646, 5.606], [4.185, 0.449, 6.067], [9.515, 9.741, 5.129], [1.513, 5.762, 9.666], [2.039, 4.202, 7.633], [7.746, 1.691, 7.929], [0.009, 9.707, 12.208], [6.371, 1.012, 7.472], [2.467, 1.044, 9.387], [0.568, 9.525, 5.69], [4.818, 4.285, 18.578], [5.306, 5.044, 9.567], [1.827, 5.83, 11.245], [9.56, 9.828, 8.104], [6.509, 10.421, 10.085], [1.297, 8.131, 5.192], [8.392, 6.229, 9.971], [3.819, 0.209, 9.661], [8.597, 4.931, 5.492], [7.54, 7.994, 11.891], [7.483, 2.22, 9.441], [3.475, 3.305, 11.398], [0.085, 3.268, 6.104], [5.872, 6.179, 10.835], [5.9, 1.713, 14.468], [8.351, 9.051, 7.348], [9.152, 0.88, 7.934], [5.559, 10.349, 6.725], [4.729, 3.908, 10.53], [0.54, 6.351, 12.057], [2.138, 6.81, 7.368], [9.52, 7.333, 13.993], [9.711, 9.262, 9.6], [6.899, 1.634, 12.061], [2.231, 4.347, 11.745], [9.245, 4.48, 8.076], [2.243, 1.184, 7.759], [7.773, 6.522, 7.443], [7.604, 6.539, 11.343], [4.638, 7.371, 11.559], [9.147, 3.828, 6.568], [1.614, 5.299, 5.309], [7.229, 1.292, 13.665], [8.038, 7.598, 5.107], [1.598, 0.23, 5.357], [6.657, 4.666, 8.703], [1.607, 3.85, 6.114], [4.051, 5.562, 8.626], [10.165, 6.702, 6.472], [6.602, 9.758, 5.586], [7.455, 1.132, 10.659], [1.216, 6.734, 6.033], [3.942, 2.807, 12.822], [7.708, 10.221, 13.881], [5.123, 9.759, 9.53], [2.69, 1.112, 6.189], [5.279, 5.643, 19.305], [3.173, 6.707, 11.366], [9.826, 5.984, 13.157], [4.795, 8.467, 10.41], [10.286, 10.26, 10.75], [8.066, 5.465, 8.624], [8.522, 2.175, 14.146], [9.056, 0.855, 10.903], [8.619, 6.443, 6.071], [5.19, 9.317, 7.957], [2.451, 5.576, 8.381], [8.099, 9.102, 5.736], [5.551, 3.9, 22.076], [4.081, 7.401, 23.463], [2.785, 2.154, 23.838], [4.198, 2.205, 19.845], [5.228, 9.15, 23.889], [6.752, 5.628, 20.052], [6.027, 4.84, 14.799], [8.08, 3.902, 21.886], [7.36, 7.837, 17.855], [6.667, 5.65, 22.367], [1.417, 2.153, 22.363], [1.705, 2.199, 20.31], [9.416, 2.294, 19.886], [1.666, 5.597, 20.14], [1.418, 9.152, 22.361], [1.424, 3.737, 16.152], [10.479, 2.15, 23.89], [3.256, 0.38, 19.774], [4.142, 5.659, 20.461], [2.786, 9.155, 23.836], [2.784, 5.656, 23.837], [4.081, 0.4, 23.466], [8.148, 3.815, 19.702], [7.28, 3.381, 18.0], [3.007, 3.9, 19.799], [1.8, 9.164, 20.214], [1.984, 3.426, 18.092], [1.904, 0.464, 18.248], [5.71, 9.112, 18.176], [2.831, 7.402, 21.879], [7.249, 9.159, 20.169], [5.226, 5.65, 23.889], [2.993, 4.552, 15.218], [8.035, 5.653, 23.843], [6.852, 2.108, 20.241], [5.555, 2.227, 18.228], [0.301, 3.903, 22.077], [4.335, 9.114, 19.844], [0.302, 7.403, 22.076], [10.479, 9.152, 23.889], [9.332, 7.402, 23.469], [0.804, 9.246, 16.313], [9.832, 0.114, 18.639], [4.7, 3.482, 14.716], [0.47, 5.431, 16.679], [0.831, 9.136, 18.26], [4.08, 3.9, 23.467], [8.081, 0.402, 21.884], [4.538, 0.4, 18.158], [8.037, 2.154, 23.844], [8.082, 7.401, 21.884], [0.493, 1.931, 18.665], [10.178, 2.667, 17.045], [6.668, 2.152, 22.369], [9.177, 5.435, 19.24], [4.923, 7.03, 18.573], [4.602, 2.561, 16.53], [2.831, 0.402, 21.88], [5.553, 0.402, 22.077], [9.334, 0.401, 23.467], [0.302, 0.402, 22.073], [1.416, 5.654, 22.363], [3.134, 7.443, 19.812], [5.228, 2.151, 23.893], [6.669, 9.152, 22.366], [8.124, 0.515, 19.725], [5.555, 7.401, 22.076], [9.331, 3.901, 23.47], [8.036, 9.154, 23.842], [8.216, 7.324, 19.523], [2.828, 3.902, 21.882], [10.478, 5.652, 23.891], [4.998, 8.876, 16.415], [7.012, 0.448, 18.076], [0.475, 6.028, 18.567], [0.324, 2.428, 12.854], [1.74, 7.078, 15.256], [2.056, 7.471, 18.134], [3.399, 0.346, 15.784], [6.454, 7.496, 14.895], [8.375, 4.286, 15.8], [10.369, 4.734, 14.0], [8.389, 5.553, 12.393], [4.847, 7.682, 13.062], [1.404, 2.059, 15.046], [8.88, 8.927, 12.947], [10.002, 7.846, 19.01], [9.32, 0.389, 15.937]]}, "structure_after_r2SCAN": {"cell_angstrom": [10.5, 10.5, 29.0], "elements": "O O O O O O O O O Si O O Si Si O Si Si Si O O O O O O O Si O O O O O Si O O O O O O O O O O Si Si Si O Si O O O Si O O O Si Si O O Si Si Si O Si O Si Si O O Si O Si Si O Hf O O O O O O O Hf Hf O O O Hf Hf O Hf O O O Hf Hf O Hf O O O Hf O O O O O O Hf O O O O Hf O O Hf O Hf Hf O O O O Hf O Hf O O O O O Hf O Hf Hf O Hf Hf O Hf O Hf O O O O Mg Ba Ba O Ba Ba Ba O O O O Mg O Ba", "tags": "1001000100101011101011011101100011011110001100100000001011101111101100002221211212211121211222111111121212112122211111221221121112222212212221221111111111111111", "positions_angstrom": [[2.655, 2.335, 10.303], [7.977, 2.748, 6.734], [0.426, 9.484, 7.316], [1.138, 0.356, 10.056], [2.584, 2.646, 5.606], [4.185, 0.449, 6.067], [9.515, 9.741, 5.129], [1.5, 5.708, 9.659], [2.039, 4.202, 7.633], [7.746, 1.691, 7.929], [0.016, 9.601, 12.178], [6.371, 1.012, 7.472], [2.474, 1.005, 9.384], [0.568, 9.525, 5.69], [4.88, 3.915, 18.542], [5.296, 5.012, 9.555], [1.825, 5.793, 11.235], [9.56, 9.828, 8.104], [6.544, 10.39, 10.06], [1.297, 8.131, 5.192], [8.396, 6.223, 9.967], [3.843, 0.198, 9.666], [8.597, 4.931, 5.492], [7.504, 7.913, 11.88], [7.5, 2.207, 9.449], [3.49, 3.25, 11.38], [0.085, 3.268, 6.104], [5.843, 6.124, 10.826], [5.941, 1.505, 14.433], [8.351, 9.051, 7.348], [9.152, 0.88, 7.934], [5.559, 10.349, 6.725], [4.724, 3.837, 10.47], [0.508, 6.271, 12.024], [2.138, 6.81, 7.368], [9.466, 7.18, 13.964], [9.704, 9.21, 9.578], [6.966, 1.568, 12.062], [2.296, 4.334, 11.753], [9.245, 4.48, 8.076], [2.243, 1.184, 7.759], [7.773, 6.522, 7.443], [7.569, 6.463, 11.328], [4.621, 7.335, 11.554], [9.147, 3.828, 6.568], [1.614, 5.299, 5.309], [7.292, 1.141, 13.644], [8.038, 7.598, 5.107], [1.598, 0.23, 5.357], [6.657, 4.666, 8.703], [1.607, 3.85, 6.114], [4.051, 5.562, 8.626], [10.165, 6.702, 6.472], [6.602, 9.758, 5.586], [7.496, 1.09, 10.647], [1.216, 6.734, 6.033], [3.986, 2.714, 12.778], [7.744, 10.07, 13.823], [5.142, 9.739, 9.536], [2.69, 1.112, 6.189], [5.326, 5.278, 19.265], [3.138, 6.727, 11.313], [9.788, 5.854, 13.104], [4.833, 8.446, 10.422], [10.306, 10.182, 10.731], [8.066, 5.465, 8.624], [8.59, 1.984, 14.167], [9.099, 0.804, 10.868], [8.619, 6.443, 6.071], [5.19, 9.317, 7.957], [2.451, 5.576, 8.381], [8.099, 9.102, 5.736], [5.605, 3.52, 22.024], [4.135, 7.021, 23.412], [2.84, 1.774, 23.787], [4.258, 1.834, 19.802], [5.282, 8.77, 23.837], [6.799, 5.255, 20.005], [6.073, 4.587, 14.857], [8.135, 3.522, 21.834], [7.408, 7.45, 17.786], [6.722, 5.27, 22.315], [1.471, 1.773, 22.312], [1.768, 1.81, 20.263], [9.463, 1.934, 19.822], [1.716, 5.231, 20.087], [1.472, 8.772, 22.31], [1.539, 3.385, 16.174], [10.533, 1.77, 23.838], [3.307, 0.017, 19.725], [4.196, 5.292, 20.425], [2.84, 8.775, 23.784], [2.839, 5.276, 23.786], [4.135, 0.02, 23.414], [8.182, 3.44, 19.646], [7.339, 2.982, 17.937], [3.078, 3.529, 19.772], [1.845, 8.787, 20.159], [2.052, 3.053, 18.085], [1.963, 0.097, 18.194], [5.754, 8.749, 18.135], [2.885, 7.022, 21.827], [7.294, 8.782, 20.102], [5.28, 5.27, 23.837], [3.049, 4.3, 15.238], [8.089, 5.273, 23.791], [6.899, 1.728, 20.181], [5.595, 1.862, 18.173], [0.355, 3.523, 22.025], [4.378, 8.745, 19.794], [0.356, 7.023, 22.024], [10.534, 8.772, 23.837], [9.386, 7.022, 23.417], [0.84, 8.921, 16.274], [9.89, -0.252, 18.609], [4.752, 3.234, 14.716], [0.526, 5.055, 16.628], [0.872, 8.773, 18.212], [4.134, 3.52, 23.415], [8.135, 0.022, 21.833], [4.602, 0.036, 18.114], [8.091, 1.774, 23.792], [8.137, 7.021, 21.833], [0.547, 1.556, 18.632], [10.272, 2.296, 16.994], [6.722, 1.772, 22.317], [9.203, 5.045, 19.119], [4.971, 6.666, 18.54], [4.6, 2.23, 16.497], [2.885, 0.022, 21.828], [5.607, 0.022, 22.025], [9.388, 0.02, 23.416], [0.356, 0.022, 22.021], [1.47, 5.274, 22.311], [3.171, 7.072, 19.761], [5.282, 1.771, 23.842], [6.723, 8.772, 22.314], [8.17, 0.145, 19.669], [5.609, 7.021, 22.024], [9.385, 3.521, 23.419], [8.091, 8.774, 23.79], [8.253, 6.947, 19.459], [2.882, 3.522, 21.831], [10.532, 5.272, 23.84], [5.04, 8.521, 16.375], [7.086, 0.065, 18.008], [0.517, 5.667, 18.522], [0.37, 2.294, 12.826], [1.821, 6.735, 15.247], [2.096, 7.104, 18.072], [3.443, -0.004, 15.709], [6.526, 7.194, 14.851], [8.485, 4.037, 15.838], [10.338, 4.589, 13.899], [8.332, 5.441, 12.35], [4.836, 7.552, 13.074], [1.516, 1.8, 14.952], [8.893, 8.784, 12.906], [10.036, 7.474, 18.956], [9.326, 0.072, 15.911]]}, "run_times": ["melt and quench of 2 cells with the learned potential PET-MAD, 64 runs (160 atoms): 1,938 to 5,224 s each on 4 vCPUs (AMD EPYC, Intel Xeon).", "r²SCAN relaxation, 127 runs (160 atoms): 118 to 1,087 s each on 16 vCPUs (AMD EPYC, Intel Xeon).", "HSE06 single point, 4 runs (160 atoms): 480 to 941 s each on 16 vCPUs (AMD EPYC, Intel Xeon)."]}